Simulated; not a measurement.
{"formula": "Ag4Au3", "space_group": "Immm", "property": "electric field gradients and quadrupole couplings", "method": {"name": "r²SCAN", "program": "dft", "known_error": "These runs use's own PAW data, which differ from the ground state's."}, "notes": ["The gradients are for atoms at rest. Vzz is the tensor's principal value of largest size. A coupling is the size of eQVzz/h, for the isotope's tabulated quadrupole moment Q (Stone, IAEA, INDC(NDS)-0833, 2021). A site's number counts its element's sites in the structure's order.", "Spin–orbit coupling is left out, which can move the gradients at and beside Au. In our tests it moved some heavy elements' by next to nothing, and Bi's in Bi₂Se₃ by over half."], "caution": "Some of these results are doubtful; see the notes after them.", "values": {"sites": {"Ag1": {"Vzz_1e21_V_per_m2": 1.58, "asymmetry": 0.18}, "Ag2": {"Vzz_1e21_V_per_m2": -2.18, "asymmetry": 0.37}, "Au1": {"Vzz_1e21_V_per_m2": 5.17, "asymmetry": 0.79, "Vzz_axis": "along b", "isotope": "197Au", "quadrupole_coupling_size_MHz": 68.3, "highest_NQR_line_MHz": 37.5}, "Au2": {"Vzz_1e21_V_per_m2": -5.16, "asymmetry": 0.96, "Vzz_axis": "along a (towards a neighbouring Au)", "isotope": "197Au", "quadrupole_coupling_size_MHz": 68.2, "highest_NQR_line_MHz": 39.0}}}, "structure": {"cell": {"a": 2.884, "b": 4.152, "c": 20.298}, "sites": [["Ag", "4i", 0, 0, 0.2856], ["Ag", "4i", 0, 0, 0.4285], ["Au", "2a", 0, 0, 0], ["Au", "4i", 0, 0, 0.1434]], "relaxed_in": "r²SCAN", "starting_structure": "a calculated one from the Alexandria database"}, "ground_state": {"method": "r²SCAN", "program": "dft", "energy_above_hull_meV_per_atom": 0, "magnetic_order": "none"}, "notes_on_the_results": {"notes": ["At Au1, a coarser mesh of k-points changes the gradient by 15%.", "At Au2, a coarser mesh of k-points changes the gradient by 11%.", "By Löwdin's projections in the DFT code, Au1's d orbitals hold 9.80 electrons, and dxy + dx²−y² − (dxz + dyz)/2 − dz² is −0.01, with z along the axis of Vzz; Au2's d orbitals hold 9.80 electrons, and dxy + dx²−y² − (dxz + dyz)/2 − dz² is +0.01, with z along the axis of Vzz. These counts move charge from anions to cations, so they compare only between sites with like neighbours, and to about 0.03 electron. A positive imbalance makes Vzz more positive, but uneven p orbitals, which aren't counted, often outweigh it.", "The gradient at Au1 and Au2 is less sure than the known error says. Those of linear gold(I) were 11 to 38% too small, and those of square-planar gold(III) up to 1.9 mm/s off, most of all where the measured one is near zero.", "At Ag1 and Ag2, a coarser mesh of k-points may change the gradient by up to a quarter, or by 0.04 × 10²¹ V/m² where it is small.", "Where the asymmetry is near 1, Vzz's sign and axis say little."]}, "run_times": {"this_property": ["r²SCAN single point with electric field gradients (7 atoms, 3,136 k-points): 4.2 min on 4 vCPUs (Intel Xeon).", "r²SCAN single point with electric field gradients on a coarser k-mesh as a check (7 atoms, 1,536 k-points): 60 s on 4 vCPUs (Intel Xeon).", "r²SCAN single point (7 atoms, 784 k-points): 25 s on 4 vCPUs (AMD EPYC).", "Together these used 22 vCPU-minutes."]}}